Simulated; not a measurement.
{"formula": "Tl5CoCl8", "space_group": "I-4m2", "property": "effective masses", "method": {"name": "r²SCAN+U+rVV10 without spin–orbit coupling or phonons, as the bare bands' conductivity masses, averaged over each edge's carriers at 300 K", "program": "The DFT code and BoltzTraP2 26.3.1"}, "notes": ["A carrier's mass is the harmonic mean over directions.", "The distance to the next band is the least at one k-point, among the states within 0.1 eV of the edge.", "The masses are averaged over magnetic domains.", "The moments are held in their order, which a real crystal may have lost at 300 K. Another order, even of nearly the same energy, can halve or double a heavy mass.", "These masses can depend strongly on the U, and with the same U two codes differed by a quarter in one of our tests. Real carriers in such a crystal may hop as small polarons, which are left out.", "The remaining notes are on the crystal's structure and ground state.", "In our tests on five chlorides and bromides, the gap in r²SCAN with a U was up to 1.5 eV too narrow.", "r²SCAN+U+rVV10 can choose the wrong magnetic order, or give one to a crystal that really has none.", "With a U, an order of the d orbitals can distort a crystal far more than it really does."], "caution": "Some of these results are doubtful; see the notes after them.", "structure": {"cell": {"a": 8.704, "c": 12.528}, "sites": [["Tl", "2a", 0, 0, 0], ["Tl", "8i", 0.2415, 0, 0.3773], ["Co", "2c", 0, 0.5, 0.25], ["Cl", "8i", 0.2802, 0, 0.1423], ["Cl", "8i", 0.3011, 0, 0.644]], "relaxed_in": "r²SCAN+U+rVV10 (U = 2.3 eV on Co)", "starting_structure": "a calculated one from the Alexandria database"}, "values": {"electron_mass_mₑ": 24, "electron_masses_by_direction_mₑ": {"in the ab plane": 38, "along c": 14}, "electron_density_of_states_mass_mₑ": 11, "effective_density_of_conduction_states_at_300_K_per_cm3": 9.1e+20, "distance_to_the_next_conduction_band_of_its_spin_eV": 0.16, "hole_mass_mₑ": 3.4, "hole_masses_by_direction_mₑ": {"in the ab plane": 3.5, "along c": 3.1}, "hole_density_of_states_mass_mₑ": 7.7, "effective_density_of_valence_states_at_300_K_per_cm3": 5.3e+20, "distance_to_the_next_valence_band_of_its_spin_eV": 0.0}, "ground_state": {"method": "r²SCAN+U+rVV10", "program": "dft", "energy_above_hull_meV_per_atom": 152, "magnetic_order": "antiferromagnetic"}, "notes_on_the_results": {"notes": ["Two bands of one spin meet at the valence top, to within 5 meV.", "The gap of these bands, 0.59 eV, is well under HSE06's, 1.16, but HSE06 can overstate the gaps of such compounds, so either may be the nearer.", "The real crystal may be a metal, without these band edges.", "The magnetic cell is twice as large as the crystal's primitive cell. That folds the bands, so the next band can be the same one, brought from another wavevector.", "The remaining notes are on the crystal's structure and ground state.", "The crystal's relaxation began in space group F-43m with 14 atoms in the primitive cell, and didn't keep that symmetry."], "on_the_method": {"known_error": "We have no test on magnets or on bands as narrow as its electrons' and holes', whose masses depend strongly on the functional and the U, and whose real carriers often hop as small polarons."}}, "run_times": {"this_property": ["r²SCAN+U+rVV10 single point with band energies, 7 runs (28 atoms, 54 k-points, spin-polarised): from 68 s (bands at 2 k-points) to 9.4 min (bands at 320 k-points) on 16 vCPUs, summing to 33 min.", "BoltzTraP2, band interpolation and Boltzmann transport (28 atoms, 18 bands, 546 irreducible k-points): 12 s on 4 vCPUs (AMD EPYC).", "Together these used 8.8 vCPU-hours."]}}